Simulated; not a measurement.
{"fragment": "Al(CH3CH(CH2)CH3)2(CH2CHCH2)", "formula": "AlC11H23", "abbreviations": {"CH3CH(CH2)CH3": "isobutyl, C4H9"}, "face": "Ni₂Al₃(10-11)", "about": "Part of a network of reactions for the thermal atomic layer deposition of Ni2Al3 on itself. The slab was cut from the crystal at rev-vdW-DF2's lattice (a = 4.023, c = 4.895 Å), and is 8.5 Å thick, with its lowest 56% of atoms held and Al outermost. In rev-vdW-DF2 it had the lowest surface energy of 27 endings of 9 low-index faces that aren't polar, each in its smallest cell, at chemical potentials midway between those of the film's equilibria with its two neighbouring solids. In rev-vdW-DF2's tests of this slab with Cl, CO and an adatom, a finer k-mesh than the energies' moved an energy of adsorption by up to 0.01 eV (0.9%), a wider cell (where the site was the same) by 0.01 eV (0.9%), and more held layers by 0.04 eV (2.9%), where the percentages are of those energies' mean size.", "method": "Plane-wave PAW DFT. rev-vdW-DF2 made the structures and vibrations, from starts that learned potentials proposed, and r²SCAN+rVV10, optB88-vdW and RPBE are single points on those structures. optB88-vdW is close kin to rev-vdW-DF2, so their agreement shows little, and RPBE has no dispersion, so it binds large fragments too weakly. A star marks what is adsorbed. Each fragment is alone in its cell on a clean face, where a film that grows is crowded and rough. Energies are electronic, with no zero-point energy unless they say so. The slab is Al96Ni48, with its lowest 80 atoms held, in a cell of 1.93 nm² by 27.5 Å, with a dipole correction. Its k-mesh is 2×2 shifted for structures and 3×3 for energies, which are extrapolated from a Gaussian smearing of 0.2 eV. Each energy had a search for lower electronic states. rev-vdW-DF2's also tested for a magnet, and the other methods have spin only where it found one. Free molecules and solids were relaxed in rev-vdW-DF2 too, in cells and meshes of their own, and each method has one cutoff for them and the slab. Atoms count as bonded within 1.22 times the sum of their covalent radii plus 0.1 Å, and hollows of different stacking aren't told apart. Wavenumbers are with the slab held still, so by the reduced mass the stretch of a bond to one of its atoms is too low, by up to about half where that atom is much the lighter.", "search": "The learned potential PET-MAD relaxed 112 starts, which were made by docking it at random sites. It then tried 96 changes to the lowest. Another learned potential relaxed 144 more starts. DFT relaxed 4 of the proposed structures.", "known_errors": ["Against 9 binding energies of H, O and small molecules on Ru, Rh and Ir, derived from measurements, the mean absolute error was 0.33 eV (29% of the mean size) in rev-vdW-DF2, 0.49 (43%) in r²SCAN+rVV10, 0.33 (29%) in optB88-vdW and 0.29 (25%) in RPBE. In rev-vdW-DF2, all of them were too strong. RPBE's error is mostly that of NH₃ and two alkanes, which it binds too weakly or not at all. In rev-vdW-DF2, 7 differences between them of over 0.2 eV (0.61 on average) were 25% off, and 100% had the right sign. So rev-vdW-DF2 missed our pass mark (0.2 eV and 25%, with differences under 50% off and 85% right in sign). Trends between faces are barely tested. No measured case had a halogen, a precursor or a large ligand, or was on Mo or a compound.", "In all 26 whole reactions that were checked against tabulated enthalpies (of metal halides, carbonyls and RuO₄), all four methods put the way from the gaseous precursor to the film too far uphill, by a mean 1.6 to 1.9 eV a molecule (47% to 57% of the mean size). Their spread doesn't show this error, and how it's shared among the steps is unknown.", "A random 75 early fragments were searched again, about three times as hard and from another seed. In rev-vdW-DF2 that found a state over 0.1 eV lower (3% of a mean formation energy) in 6 of them, by at most 0.8 eV. The larger ones among them had had about 50 to 65 starts on PET-MAD, where later ones have 112."], "first_starts_that_became_something_else_on_PET-MAD": {"Al(CH3CH(CH2)CH3)(CH2CHCH2)* + CH3CH(CH2)CH3*": 3, "Al(CH3CH(CH2)CH3)2* + CH2CHCH2*": 2}, "adsorption_energy_eV": {"reaction": "Al(CH3CH(CH2)CH3)2(CH2CHCH2)(g) → Al(CH3CH(CH2)CH3)2(CH2CHCH2)*", "rev-vdW-DF2": -2.44, "r²SCAN+rVV10": -2.54, "optB88-vdW": -2.53, "RPBE": -0.79, "range": "1.75 eV, 84% of their mean size (0.10 eV without RPBE)", "signs": "agree"}, "formation_energy_eV": {"reaction": "Al(solid) + 11 CH4(g) → Al(CH3CH(CH2)CH3)2(CH2CHCH2)* + 10.5 H2(g)", "rev-vdW-DF2": 6.04, "r²SCAN+rVV10": 6.9, "optB88-vdW": 5.71, "RPBE": 9.34, "range": "3.63 eV, 52% of their mean size (1.19 eV without RPBE)", "signs": "agree"}, "desorption": {"about": "Whole, by detailed balance with an ideal gas, assuming that every collision sticks with no barrier, on 15 sites a nm². It may react sooner. The adsorbate's atoms vibrate harmonically on a rigid slab, with imaginary modes and those under 50 cm⁻¹ raised to that, which understates the entropy of what is loosely bound.", "°C": [200, 300, 400], "rev-vdW-DF2_zero_point_change_on_adsorbing_eV": -0.06, "free_energy_of_adsorption_at_10_Pa_eV": {"rev-vdW-DF2": [-0.96, -0.64, -0.32], "r²SCAN+rVV10": [-1.06, -0.75, -0.43], "optB88-vdW": [-1.05, -0.73, -0.42], "RPBE": [0.69, 1.01, 1.32]}, "log10_rate_constant_per_s": {"rev-vdW-DF2": [-6.4, -1.9, 1.3], "r²SCAN+rVV10": [-7.5, -2.8, 0.5], "optB88-vdW": [-7.4, -2.7, 0.6], "RPBE": [11.1, 12.6, 13.6], "range": [18.6, 15.4, 13.1], "range_without_RPBE": [1.1, 0.9, 0.8]}}, "in_rev-vdW-DF2": {"bonded": "Al to 4 Al; C to 1 Al (×3)", "bonds_to_the_slab_Å": {"Al1–Al(s)": [2.74, 2.95, 2.99, 3.15], "C28–Al(s)": [2.17], "C31–Al(s)": [2.06], "C33–Al(s)": [2.04]}, "own_bonds_Å": {"Al1–C2": 2.02, "C2–C5": 1.54, "C5–C7": 1.53, "C5–C11": 1.53, "Al1–C15": 2.02, "C15–C18": 1.54, "C18–C20": 1.53, "C18–C24": 1.53, "Al1–C28": 2.31, "C28–C31": 1.55, "C31–C33": 1.54}, "bader_charge_e": -1.88, "bader_charges_e": {"Al1": 1.74, "C2": -0.65, "C5": 0.09, "C7": 0.03, "C11": 0.01, "C15": -0.65, "C18": 0.08, "C20": 0.02, "C24": 0.01, "C28": -0.84, "C31": -0.55, "C33": -0.63}, "work_function_eV": {"clean": 3.88, "with_it": 3.83}, "largest_move_of_a_slab_atom_Å": 0.44, "wavenumbers_cm-1": "28 40 45 52 68 78 83 91 103 122 152 183 187 206 218 240 245 253 273 279 315 334 341 357 379 392 407 415 439 510 552 567 583 603 626 662 789 798 810 888 898 925 927 928 937 940 975 984 1006 1034 1043 1052 1063 1134 1141 1141 1151 1156 1160 1183 1184 1233 1273 1288 1297 1303 1337 1343 1353 1360 1360 1374 1380 1387 1423 1425 1432 1433 1444 1445 1447 1450 2741 2785 2855 2866 2873 2882 2900 2907 2910 2916 2917 2926 2936 2937 2953 2957 2968 2980 2984 2987 2987 2991 3000", "poses_and_their_eV_above_it_on_the_structures_mesh": [["Al to 4 Al; C to 1 Al (×3)", 0.0], ["Al to 3 Al; C to 1 Al (×4)", 0.26]], "structure_Å": "Al1 0.00 0.00 2.22; C2 -0.93 -1.46 3.27; H3 -0.09 -1.78 3.91; H4 -1.19 -2.36 2.67; C5 -2.14 -1.13 4.17; H6 -2.03 -0.10 4.58; C7 -2.20 -2.08 5.37; H8 -3.06 -1.86 6.02; H9 -2.30 -3.13 5.02; H10 -1.29 -2.02 5.98; C11 -3.46 -1.18 3.40; H12 -3.64 -2.22 3.04; H13 -4.31 -0.89 4.02; H14 -3.44 -0.53 2.51; C15 1.59 0.75 3.20; H16 1.77 1.79 2.89; H17 1.25 0.81 4.26; C18 2.93 -0.02 3.17; H19 3.25 -0.07 2.10; C20 4.03 0.74 3.92; H21 5.00 0.22 3.84; H22 3.78 0.82 4.99; H23 4.15 1.76 3.52; C24 2.81 -1.45 3.67; H25 2.11 -2.05 3.06; H26 2.43 -1.47 4.71; H27 3.78 -1.97 3.65; C28 -1.52 1.74 2.24; H29 -2.55 1.40 2.45; H30 -1.00 1.55 3.21; C31 -1.52 3.28 2.03; H32 -2.25 3.68 2.75; C33 -0.17 4.00 2.17; H34 -0.34 5.00 2.59; H35 0.52 3.48 2.86; Al(s) -0.99 -1.71 -0.03; Al(s) 1.24 1.62 -0.17; Al(s) -1.47 1.07 0.17; Al(s) 1.60 -1.10 0.00; Al(s) -2.23 3.81 0.16; Al(s) 0.61 4.26 0.30"}, "doubts": ["Some of these results are doubtful; see the notes after them."], "notes_on_the_results": {"doubts": ["In DFT 1 of its 4 starts didn't stay whole, and the lowest of those became Al(CH3CH(CH2)CH3)(CH2CHCH2)* + CH3CH(CH2)CH3*, so this minimum may be a high and short-lived one, whose energy is no guide to how strongly the face binds it."]}, "run_times": ["a search for a fragment's poses with the learned potential PET-MAD (179 atoms): 2,566 s on 16 vCPUs (AMD EPYC).", "relaxations with a learned potential, and not DFT (179 atoms): 51 s on one shared H100.", "rev-vdW-DF2 relaxation of a slab, 5 runs (144 to 179 atoms): 128 to 1,155 s each on 16 vCPUs (AMD EPYC, Intel Xeon).", "rev-vdW-DF2 single point on a slab, with a search for lower electronic states, 2 runs (144 atoms): 99 to 707 s each on 16 vCPUs (AMD EPYC, Intel Xeon).", "r²SCAN+rVV10 single point on a slab, with a search for lower electronic states, 2 runs (144 to 179 atoms): 322 to 380 s each on 16 vCPUs (AMD EPYC, Intel Xeon).", "optB88-vdW single point on a slab, with a search for lower electronic states, 2 runs (144 to 179 atoms): 100 to 102 s each on 16 vCPUs (AMD EPYC).", "RPBE single point on a slab, with a search for lower electronic states, 2 runs (144 to 179 atoms): 76 to 141 s each on 16 vCPUs (AMD EPYC, Intel Xeon).", "a run of the DFT code that needed more memory (179 atoms): 761 s on 16 vCPUs (Intel Xeon).", "rev-vdW-DF2 single point on a slab, with a search for lower electronic states (179 atoms): 532 s on 32 vCPUs (Intel Xeon).", "rev-vdW-DF2 force constants of an adsorbate by finite differences in the DFT code, 6 runs (179 atoms): 1,170 to 2,765 s each on 16 vCPUs (AMD EPYC, Intel Xeon)."]}